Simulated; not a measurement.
{"formula": "NiMn4O8", "space_group": "C2/m", "property": "Bader charges", "method": {"name": "r²SCAN+U (U = 2.4 eV on Ni and 1.7 eV on Mn), with Bader's analysis of the density", "program": "our DFT code", "known_error": "In our tests on over 100 crystals, our DFT code's and VASP's mean charges of an element differed by 0.01 e in the median, and by about 0.3 e at most, in perchlorates, where our DFT code's match a calculation with all the electrons."}, "notes": ["Sites are numbered by element in the order of the structure's list, and are given only where an element's atoms differ by 0.05 e or more.", "A Bader charge is not an oxidation state: in a salt it's usually smaller, and in an alloy it also counts how the atoms share the space.", "Our own script averages the atoms' charges, and gives any maximum of the density on a bond between two like atoms of a non-metal or metalloid to those atoms.", "Electrons between the atoms, as in an electride, count as an atom's unless the density has a maximum there.", "The remaining notes are on the crystal's structure and ground state.", "r²SCAN+U can choose the wrong magnetic order, or give one to a crystal that really has none."], "caution": "The crystal's structure or ground state is in some doubt; see the notes after the results.", "values": {"mean_charges_e": {"Ni": 1.33, "Mn": 1.88, "O": -1.1}, "charges_of_unlike_sites_e": {"Mn1": 1.84, "Mn2": 1.72, "Mn3": 1.97, "O1": -1.01, "O2": -1.13, "O3": -1.14}, "mean_basin_volumes_Å3": {"Ni": 8.1, "Mn": 7.6, "O": 12.9}}, "structure": {"cell": {"a": 10.168, "b": 5.718, "c": 5.855, "beta": 123.65}, "sites": [["Ni", "2a", 0, 0, 0], ["Mn", "2b", 0, 0.5, 0], ["Mn", "2c", 0, 0, 0.5], ["Mn", "4e", 0.25, 0.25, 0], ["O", "4i", 0.2336, 0, 0.1954], ["O", "4i", 0.2468, 0, 0.778], ["O", "8j", 0.0259, 0.2536, 0.7897]], "relaxed_in": "r²SCAN+U (U = 2.4 eV on Ni and 1.7 eV on Mn)", "starting_structure": "a calculated one from the Materials Project"}, "ground_state": {"method": "r²SCAN+U", "program": "our DFT code", "energy_above_hull_meV_per_atom": 118, "magnetic_order": "ferrimagnetic", "kind_of_order_is_decided_in_this_method": false}, "notes_on_the_results": {"notes": ["The remaining notes are on the crystal's structure and ground state.", "Another structure of this formula, one from Alexandria in space group C2/m too but with its atoms arranged differently, lies 58 meV per atom below the crystal.", "The magnetic order is undecided, since the lowest states are too close to rank with confidence.", "The crystal comes out as a metal with its U, which suits insulators: a U favours moments, and an order of charges or orbitals that would open a gap can be missed."]}, "run_times": {"this_property": ["Our DFT code, r²SCAN+U single point with Bader charges (13 atoms, 576 k-points, spin-polarised): 89 s on 16 vCPUs (Intel Xeon)."]}}